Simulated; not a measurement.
{"formula": "LuAlO3", "space_group": "R-3c", "property": "relaxed structure and formation energy", "method": {"name": "r²SCAN", "program": "dft", "known_error": "On oxides and halides in our tests, it missed measured formation enthalpies by 0.07 eV per atom and volumes by 1% on average. Its competing phases and elements may have used any of our builds. Put on one zero, their energies agreed within 0.13 meV per atom in nine of ten, but about one magnetic run in fifty ended in another state."}, "notes": ["A learned potential took the relaxation's first steps, and DFT finished it. No distortion of lower symmetry was looked for, except any that an order of spins or orbitals brings, so the crystal may be unstable against one.", "The hull is built from a list of measured and predicted phases of these elements, in the same method. Most of those were relaxed by a learned potential and then loosely by DFT, which in a few left the potential's cell as it was.", "The formation energy is relative to hcp Lu (ferromagnetic in r²SCAN, unlike the real metal; the moments lower that metal by about 25 meV per Lu atom), fcc Al and O₂ molecules.", "The relaxed crystal is itself among the listed phases, one from the Materials Project.", "The gap in r²SCAN is typically 20 to 30% too narrow, by our tests."], "structure": {"cell": {"a": 5.225, "c": 12.522}, "sites": [["Lu", "6a", 0, 0, 0.25], ["Al", "6b", 0, 0, 0], ["O", "18e", 0.4168, 0, 0.25]], "relaxed_in": "r²SCAN", "before_relaxation": {"source": "a calculated one from the Open Quantum Materials Database", "space_group": "R-3c", "cell": {"a": 5.212, "c": 12.478}, "sites": [["Lu", "6a", 0, 0, 0.25], ["Al", "6b", 0, 0, 0], ["O", "18e", 0.4125, 0, 0.25]]}}, "values": {"formation_energy_eV_per_atom": -3.554, "energy_above_hull_meV_per_atom": 63, "cohesive_energy_eV_per_atom": 6.84, "band_gap_eV": 6.04, "gap_is_direct": true, "least_direct_gap_eV": 6.04, "density_g_per_cm3": 8.41, "volume_Å3_per_atom": 9.87, "magnetic_order": "none", "dimensions_of_bonding": 3, "is_polar": false, "nearest_neighbours_Å": {"Al–O": 1.89, "Lu–O": 2.18}, "neighbours": {"Lu": "9 O (3 at 2.18 and 6 at 2.61 Å) [3 more O at 3.05 Å]", "Al": "6 O at 1.89 Å [AlO₆ octahedron]", "O": "2 Al at 1.89 Å (153° apart) and 3 Lu (1 at 2.18 and 2 at 2.61 Å)"}, "shortest_distances_of_other_pairs_Å": {"Lu–Al": 3.13, "Lu–Lu": 3.67, "Al–Al": 3.67}, "lowest_mixture_of_other_formulas": [{"formula": "Lu3Al5O12", "space_group": "Ia-3d", "share_of_atoms": 0.8, "formation_energy_eV_per_atom": -3.556, "structure_is_from": "the Materials Project"}, {"formula": "Lu2O3", "space_group": "Ia-3", "share_of_atoms": 0.2, "formation_energy_eV_per_atom": -3.86, "structure_is_from": "the Materials Project"}], "energy_above_that_mixture_meV_per_atom": 63}, "measured": ["Measured on LuAlO3 (perovskite, Pnma): density 8.34 g/cm³ (single crystal).", "Measured on LuAlO3 (Pnma): density 8.4 g/cm³ (298 K, Ce-activated)."], "notes_on_the_results": {"notes": ["Through its 9 O, Lu shares faces with 2 Al, edges with 6 Lu and 6 Al, and corners with 6 Lu. Through its 6 O, Al shares faces with 2 Lu, edges with 6 Lu, and corners with 6 Al (Al–O–Al 153°).", "Another structure of this formula, one from the Materials Project in space group Pnma, lies 55 meV per atom below the crystal. That structure has a formation energy of −3.609 eV per atom and 9.9 Å³ per atom, and is listed with 20 atoms in its primitive cell. On its own mesh of k-points, that structure's gap is 6.8 eV in r²SCAN.", "No moments survive from a start with parallel spins.", "The band gap is direct, at Γ."]}, "run_times": {"relaxation_and_ground_state": ["The learned potential PET-MAD, first guess at the structure, which DFT may not use (10 atoms): 11 s on 4 vCPUs (AMD EPYC).", "r²SCAN single point, 2 runs (10 atoms): 7 s (7×7×7 k-mesh) and 9 s (98 k-points, spin-polarised) on 4 vCPUs (Intel Xeon).", "r²SCAN relaxation (10 atoms, 98 k-points, 5 steps): 7 s on 4 vCPUs (AMD EPYC).", "r²SCAN single point with band energies, 2 runs (10 atoms, 108 k-points): 5 s (bands at 3 k-points) and 8 s (bands at 65 k-points) on 4 vCPUs (AMD EPYC).", "Together these used 3.1 vCPU-minutes."]}}